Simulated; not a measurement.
{"formula": "CrMn3Rh12", "space_group": "P4/mmm", "property": "magnetic ground state among collinear orders", "method": {"name": "r²SCAN", "program": "dft", "known_error": "On metals of V to Ni other than oxides and halides in our tests, it told rightly whether a magnet has a net moment or is an antiferromagnet in 82 of 96, made strong magnets' net moments 14% too large on average, and gave moments to 13 of 22 that have no magnetic order. Its competing phases and elements may have used any of our builds. Put on one zero, their energies agreed within 0.13 meV per atom in nine of ten, but about one magnetic run in fifty ended in another state."}, "notes": ["The moments are spins alone, and a site's is that within a sphere whose radius is about 0.4 of its atom's shortest bond.", "A label such as Mn1 counts that element's sites, in the structure's order.", "Moments that are too large can reverse the polarisation's sign, as they do in iron.", "r²SCAN puts the magnetic metals Cr, Fe and Co too low in energy beside many of their compounds, so one that has been made can seem unstable, most of all where that element is among its competing phases.", "In our tests r²SCAN made most magnetic metals' net moments too large, a few by over half. A weak moment can be several times too large, and even a large one may not be real."], "caution": "Some of these results are doubtful; see the notes after them.", "values": {"magnetic_order": "ferrimagnetic", "kind_of_order_is_decided_in_this_method": false, "net_moment_μB_per_formula_unit": 2.28, "magnetisation_T": 0.12, "site_moments_μB": {"Cr": -2.41, "Mn1": -3.71, "Mn2": 3.76, "Rh1": 0.06, "Rh2": -0.15, "Rh3": 0.17, "Rh4": 0.19}, "spin_polarisation_at_fermi_level_percent": -5, "list_of_orders": [{"order": "the ground state's order (spins opposed in all of the Cr–Mn2 pairs at 3.79 Å, none of the Cr–Cr pairs at 3.79 Å and all of the Mn1–Mn2 pairs at 3.81 Å)", "energy_meV_per_magnetic_atom": -71}, {"order": "spins opposed in none of the Cr–Mn2 pairs at 3.79 Å, none of the Cr–Cr pairs at 3.79 Å and all of the Mn1–Mn2 pairs at 3.81 Å", "energy_meV_per_magnetic_atom": -71}, {"order": "spins opposed in all of the Cr–Mn2 pairs at 3.79 Å, all of the Cr–Cr pairs at 3.79 Å and none of the Mn1–Mn2 pairs at 3.81 Å", "energy_meV_per_magnetic_atom": -53}, {"order": "Cr opposed to Mn (spins opposed in all of the Cr–Mn2 pairs at 3.79 Å, none of the Cr–Cr pairs at 3.79 Å and none of the Mn1–Mn2 pairs at 3.81 Å)", "energy_meV_per_magnetic_atom": -15.7}, {"order": "parallel spins", "energy_meV_per_magnetic_atom": 0}]}, "structure": {"cell": {"a": 3.786, "c": 15.263}, "sites": [["Cr", "1a", 0, 0, 0], ["Mn", "1b", 0, 0, 0.5], ["Mn", "2g", 0, 0, 0.2502], ["Rh", "1c", 0.5, 0.5, 0], ["Rh", "1d", 0.5, 0.5, 0.5], ["Rh", "2h", 0.5, 0.5, 0.2489], ["Rh", "4i", 0, 0.5, 0.1218], ["Rh", "4i", 0, 0.5, 0.3747]], "relaxed_in": "r²SCAN", "starting_structure": "a calculated one from the Alexandria database"}, "ground_state": {"method": "r²SCAN", "program": "dft", "energy_above_hull_meV_per_atom": 8}, "notes_on_the_results": {"notes": ["By their coarse meshes of k-points, the list's energies can be several meV off.", "The polarisation is averaged over about 0.1 eV, and is negative since it favours the minority spin.", "The magnetic order is undecided, since the lowest states are too close to rank with confidence. One of them has a net moment of 4.7 μB per formula unit, and the values are for another. Spins are parallel out to 3.79 Å, and opposed in all of the Mn1–Mn2 pairs at 3.81 Å and in all of the Cr–Mn2 pairs at 3.82 Å.", "This is the lowest state found from 14 collinear starts. The list's distances and energies, per Cr or Mn atom, are from rougher runs with fewer k-points, on the structure relaxed from parallel spins. With the two compared states relaxed and with the full k-points, this state lies 74 meV per Cr or Mn atom below parallel spins. The list leaves out further states, from −50 up."]}}